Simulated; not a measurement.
{"formula": "BaPd3In", "space_group": "Imma", "property": "electric field gradients and quadrupole couplings", "method": {"name": "r²SCAN", "program": "our DFT code", "known_error": "In our tests on 74 crystals, 83 quadrupole couplings of various elements lay typically 10% from the measured ones, and within 25% four times in five, though small ones can be far off."}, "notes": ["The gradients are for atoms at rest. Vzz is the tensor's principal value of largest size. A coupling is the size of eQVzz/h, for the isotope's tabulated quadrupole moment Q (Stone, IAEA, INDC(NDS)-0833, 2021). A site's number counts its element's sites in the structure's order.", "Spin–orbit coupling is left out, which can move the gradients at and beside In. In our tests it moved some heavy elements' by next to nothing, and Bi's in Bi₂Se₃ by over half."], "caution": "Some of these results are doubtful; see the notes after them.", "structure": {"cell": {"a": 5.665, "b": 9.351, "c": 8.981}, "sites": [["Ba", "4e", 0, 0.25, 0.4535], ["Pd", "4e", 0, 0.25, 0.8428], ["Pd", "8g", 0.25, 0.5192, 0.25], ["In", "4a", 0, 0, 0]], "relaxed_in": "r²SCAN", "starting_structure": "a calculated one from the Alexandria database"}, "values": {"sites": {"Ba": {"Vzz_1e21_V_per_m2": 0.36, "asymmetry": 0.71, "isotope": "137Ba", "quadrupole_coupling_size_MHz": 2.04, "highest_NQR_line_MHz": 1.1}, "Pd1": {"Vzz_1e21_V_per_m2": -7.86, "asymmetry": 0.74, "isotope": "105Pd", "quadrupole_coupling_size_MHz": 125, "highest_NQR_line_MHz": 34.6}, "Pd2": {"Vzz_1e21_V_per_m2": -10.4, "asymmetry": 0.31, "isotope": "105Pd", "quadrupole_coupling_size_MHz": 165, "highest_NQR_line_MHz": 48.7}, "In": {"Vzz_1e21_V_per_m2": -23.1, "asymmetry": 0.0, "Vzz_axis": "at 35° to its shortest bond (to Pd)", "isotope": "115In", "quadrupole_coupling_size_MHz": 432, "highest_NQR_line_MHz": 71.9}}}, "ground_state": {"method": "r²SCAN", "program": "our DFT code", "energy_above_hull_meV_per_atom": 63, "magnetic_order": "none"}, "notes_on_the_results": {"notes": ["Among the atoms of In, Vzz lies along 2 different directions.", "By Löwdin's projections, In's p orbital along the axis of Vzz holds 0.90 electrons, and the two across it 0.61 each on average. These counts move charge from anions to cations, so they compare only between sites with like neighbours, and to about 0.03 electron. In our tests such counts followed large changes of a gradient, but not always those of about 10%.", "The gradient at Pd1 and Pd2 is what is left of large parts that cancel. In our repeats of gradients over 0.3 × 10²¹ V/m² that passed our other checks, our DFT code's and VASP's sizes differed by over a quarter at 3 of 36 sites of Pd and 12 of 55 of Pt.", "At Ba, Pd1 and Pd2, a coarser mesh of k-points may change the gradient by up to a quarter, or by 0.04 × 10²¹ V/m² where it is small."]}, "run_times": {"this_property": ["Our DFT code, r²SCAN single point with electric field gradients, 2 runs (10 atoms): 16 s (768 k-points) and 30 s (2,048 k-points) on 16 vCPUs (AMD EPYC).", "Our DFT code, r²SCAN single point (10 atoms, 360 k-points): 42 s on 4 vCPUs (AMD EPYC).", "Together these used 15 vCPU-minutes."]}}